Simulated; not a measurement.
{"formula": "Sr2In3Ge", "space_group": "Pmm2", "property": "optical response and colour of a metal", "method": {"name": "r²SCAN", "program": "dft", "known_error": "In our tests on 21 metals, its reflectance near 633 nm missed the measured one by 4 percentage points in the median, but by 19 to 28 in copper, TiN and AuAl₂, and in an earlier test by 38 in VN."}, "notes": ["The spectrum is that of independent particles, without local fields or spin–orbit coupling. The free electrons' damping isn't calculated, but taken as 0.1 eV. The transitions between bands are smeared by 0.1 eV, and their lifetimes, which would smooth peaks and dips, are left out.", "A reflectance is a flat surface's at normal incidence, and the colour is that of its mirror reflection in daylight. They and ε are means over polarisations. The film is free-standing and has that mean ε, and the sunlight is AM1.5G. The sphere is far smaller than the wavelength, and a value for a range is a mean over photon energy. The dip is the lowest clear local minimum from 390 to 750 nm, and its place is only rough.", "The lowest plasmon is taken as the first energy at which ε₁ rises through zero with an ε₂ under 2, or under 5 if that zero is sharp. The strongest peak of energy loss can lie far higher. Over 8 eV ε₁ often grazes zero, so the plasmon can be many eV wide, and another zero could have counted. Its energy hasn't been tested against measurement."], "structure": {"cell": {"a": 4.824, "b": 4.72, "c": 8.067}, "sites": [["Sr", "1a", 0, 0, 0], ["Sr", "1b", 0, 0.5, 0.4805], ["In", "1c", 0.5, 0, 0.3202], ["In", "1c", 0.5, 0, 0.6618], ["In", "1d", 0.5, 0.5, 0.8313], ["Ge", "1d", 0.5, 0.5, 0.1585]], "relaxed_in": "r²SCAN", "starting_structure": "a calculated one from the Alexandria database"}, "values": {"unscreened_plasma_energy_of_free_electrons_eV": 3.29, "least_unscreened_plasma_energy_over_polarisations_eV": 2.79, "polarisation_of_plasmon_and_onset": "along b", "lowest_plasmon_eV": 11.05, "interband_onset_eV": null, "reflectance_percent": {"450 nm": 46, "550 nm": 52, "633 nm": 46, "650 nm": 45}, "permittivity_at_633_nm": {"ε1": 8.3, "ε2": 22}, "dip_in_reflectance": {"wavelength_nm": 480, "reflectance_percent": 44}, "interband_ε2": {"0.5 eV": 19, "0.75 eV": 12, "1 eV": 12, "1.25 eV": 9.1, "1.5 eV": 11, "2 eV": 23, "3 eV": 13, "5 eV": 4.7}, "colour_CIELAB": {"L*": 76, "a*": -3, "b*": 4, "C*": 5}, "sunlight_absorbed_by_an_opaque_piece_percent": 54, "daylight_through_a_10_nm_film_percent": 23, "width_of_hyperbolic_range_eV": 0.0, "absorption_of_a_small_sphere_in_water_um2_per_um3": {"400 to 700 nm": 12, "700 to 1350 nm": 7.6}, "mean_interband_ε2_from_800_to_2500_nm": 12}, "ground_state": {"method": "r²SCAN", "program": "dft", "energy_above_hull_meV_per_atom": 73, "magnetic_order": "none"}, "notes_on_the_results": {"notes": ["The free electrons' plasma energy is 3.29 eV (3.4 along a, 3.6 along b and 2.8 along c). The plasmon is given for light polarised along b, where the crystal conducts best. That polarisation's ε₁ first rises through zero at 0.79 eV, but with an ε₂ of 19 that is too damped to count as a plasmon. The lowest zero that is sharp, or has little loss, is the plasmon at 11.05 eV.", "Up to 8 eV, the mean ε₂ of the transitions between bands has a local peak of 24 at 2.0 eV. For light polarised along b, the ε₂ of the transitions between bands is already over 1 at 0.3 eV, the lowest energy that is looked at, so no onset is given. A clear window, in which it stays under 1 just above the plasmon, is looked for only where the plasmon lies under 5 eV.", "At 633 nm, by axis, ε is 6.6 + 3.9i along a, 11 + 28i along b and 7.2 + 36i along c. Depending on the polarisation, it reflects 24% along a, 55% along b and 60% along c, a contrast of 36 points.", "Between 0.5 and 5 eV, a small sphere of it in water absorbs with its most prominent peak at 0.98 eV, where its cross-section for each volume is 11 μm² per μm³ and ε is −3.0 + 4.4i for the polarisation that absorbs most. By 5 eV that cross-section has risen further, to 108. The sphere's plasmon needs ε₁ near −3.5 and a small ε₂.", "From 2.06 eV to 4.57 eV, ε₁ is negative for one polarisation and positive for another, and that is the widest of several such stretches. But to count as hyperbolic it has to be larger in size than ε₂ in both, and no such range is 0.05 eV wide. Within that stretch it comes nearest at 3.24 eV, where ε is 6.3 + 8.4i along a, −7.1 + 11i along b and −5.0 + 13i along c."]}, "run_times": {"this_property": ["r²SCAN single point with independent-particle optics (6 atoms, 336 k-points, 168-point k-mesh for the optics, 98 bands, k·p interpolation between the k-points): 97 s on 4 vCPUs (Intel Xeon)."]}}